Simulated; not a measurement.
{"formula": "Li4Ba2InBi3", "space_group": "P-4m2", "property": "band gap", "method": {"name": "HSE06, without phonons or spin–orbit coupling", "program": "dft", "known_error": "In our tests HSE06 closed several narrow gaps, of up to 0.3 eV, and an optical one of 0.75 eV. A zero can also be false where the real crystal has a lower symmetry."}, "caution": "Some of these results are doubtful; see the notes after them.", "values": {"band_gap_eV": 0.0}, "structure": {"cell": {"a": 4.84, "c": 11.843}, "sites": [["Li", "1a", 0, 0, 0], ["Li", "1b", 0.5, 0.5, 0], ["Li", "2g", 0, 0.5, 0.3643], ["Ba", "2g", 0, 0.5, 0.7647], ["In", "1c", 0.5, 0.5, 0.5], ["Bi", "1d", 0, 0, 0.5], ["Bi", "2g", 0, 0.5, 0.1327]], "relaxed_in": "r²SCAN+rVV10", "starting_structure": "a calculated one from the Alexandria database"}, "ground_state": {"method": "r²SCAN+rVV10", "program": "dft", "energy_above_hull_meV_per_atom": 59, "band_gap_eV": 0.0, "band_gap_with_spin_orbit_eV": 0.0, "magnetic_order": "ferromagnetic", "kind_of_order_is_decided_in_this_method": false}, "notes_on_the_results": {"notes": ["HSE06 loses the moments that r²SCAN+rVV10 has, so its result is for a state without any.", "The remaining notes are on the crystal's structure and ground state.", "The magnetic order is undecided, since no order with opposed spins was tried. DFT often gives a metal weak moments that the real one lacks, so this one's may not be real."]}, "run_times": {"this_property": ["HSE06 single point with band energies (10 atoms, 64 k-points, bands at 3 k-points, spin-polarised): 5.8 min on 16 vCPUs (Intel Xeon)."]}}